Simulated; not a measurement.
{"formula": "LaMnF5", "space_group": "C2/c", "property": "phonon spectrum", "method": {"name": "harmonic phonons by finite displacements in r²SCAN+U", "program": "The DFT code for the forces and phonopy 4.13 for the interpolation, with our own scripts for the force constants and sums", "known_error": "In our tests of r²SCAN on magnetic insulators, mostly with a U, the highest optical frequency at Γ, without any longitudinal shift, was typically 1% from the measured one and at worst 35% (17 crystals), and the entropy, which lacks the spins' part, up to 22% too low (4)."}, "notes": ["The force constants are from frozen waves at 6 distinct wavevectors, on a superlattice that is at least 11 Å across.", "The LO–TO splitting is from Born charges and ε∞ found by perturbation theory with PBEsol+U, on the crystal as relaxed in PBEsol+U, with a U of 3.9 eV on Mn, so the longitudinal modes and the highest frequency are less sure than the rest.", "The optical frequencies at Γ are without the shift of the longitudinal modes.", "The sums over the modes are given whether or not the crystal survives to each temperature, and leave out anharmonicity, thermal expansion and the spins' part.", "An instability between the calculated wavevectors could be missed, as could a weak one to a uniform strain.", "The Debye temperature is that of a Debye spectrum with the same mean frequency, and can lie far from the usual one, which rests on the sound waves.", "The dispersion's lines are in the reciprocal axes of the conventional cell, and run from Γ up to the wave that doubles the primitive cell. A point with * is interpolated, which is least sure for the lowest branches, and can make a real mode imaginary. At ζ = 0 the longitudinal modes have their shift for that direction.", "Wavevectors q are in the reciprocal axes of the conventional cell.", "The remaining notes are on the crystal's structure and ground state.", "In our tests on five chlorides and bromides, the gap in r²SCAN with a U was up to 1.5 eV too narrow. We have tested no fluoride, whose gap may be several eV too narrow.", "r²SCAN+U can choose the wrong magnetic order, or give one to a crystal that really has none."], "structure": {"cell": {"a": 9.526, "b": 6.965, "c": 8.054, "beta": 114.9}, "sites": [["La", "4e", 0, 0.4469, 0.25], ["Mn", "4a", 0, 0, 0], ["F", "4e", 0, 0.1003, 0.25], ["F", "8f", 0.0074, 0.3095, 0.9677], ["F", "8f", 0.2375, 0.0198, 0.6216]], "relaxed_in": "r²SCAN+U (U = 1.7 eV on Mn)", "starting_structure": "a guess, made by putting other elements into a known structure and scaling its cell"}, "values": {"has_imaginary_modes": false, "highest_frequency_cm-1": 562, "optical_frequencies_at_gamma_cm-1": [37, 48, 57, 72, 79, 89, 100, 107, 118, 124, 129, 143, 160, 163, 165, 169, 190, 190, 194, 204, 221, 228, 237, 244, 246, 252, 272, 278, 291, 299, 307, 336, 349, 362, 388, 417, 486, 488, 492], "highest_longitudinal_frequency_at_gamma_cm-1": 562, "frequencies_at_zone_boundary_cm-1": {"q = (1, 0, 0)": [24, 33, 49, 50, 63, 72, 92, 94, 98, 103, 108, 116, 127, 130, 141, 143, 149, 158, 165, 171, 191, 198, 200, 221, 230, 239, 242, 259, 272, 278, 298, 302, 306, 306, 350, 365, 388, 397, 417, 486, 488, 516], "q = (1/2, 1/2, 0)": [34, 46, 58, 65, 70, 73, 88, 93, 95, 96, 112, 118, 121, 124, 129, 132, 136, 152, 156, 179, 202, 206, 219, 226, 233, 239, 243, 249, 252, 277, 278, 297, 312, 333, 334, 368, 396, 406, 415, 486, 507, 511], "q = (0, 0, 1/2)": [49, 49, 58, 58, 64, 64, 72, 72, 94, 94, 99, 99, 131, 131, 161, 161, 166, 166, 176, 176, 187, 187, 222, 222, 236, 236, 239, 239, 264, 264, 282, 282, 330, 330, 356, 356, 369, 369, 485, 485, 495, 495], "q = (1/2, 1/2, 1/2)": [56, 63, 69, 71, 73, 78, 82, 83, 100, 101, 103, 105, 110, 116, 136, 142, 163, 166, 174, 180, 182, 196, 213, 214, 225, 225, 251, 258, 258, 260, 291, 295, 330, 335, 344, 360, 372, 390, 453, 478, 494, 514], "q = (1, 0, 1/2)": [57, 57, 70, 70, 82, 82, 89, 89, 97, 97, 109, 109, 126, 126, 145, 145, 149, 149, 168, 168, 173, 173, 233, 233, 235, 235, 254, 254, 272, 272, 282, 282, 330, 330, 338, 338, 386, 386, 453, 453, 516, 516]}, "dispersion_cm-1": {"(ζ, 0, 0)": {"ζ = 0": [0, 0, 0, 37, 48, 57, 72, 79, 89, 100, 107, 118, 124, 129, 145, 160, 163, 165, 190, 190, 194, 202, 204, 221, 228, 237, 244, 246, 252, 272, 278, 291, 299, 307, 336, 349, 362, 388, 486, 488, 492, 562], "ζ = 1/2*": [22, 25, 40, 56, 66, 66, 82, 87, 96, 96, 108, 109, 118, 127, 137, 150, 160, 169, 177, 186, 190, 194, 200, 229, 238, 242, 249, 253, 259, 272, 279, 298, 299, 308, 340, 351, 389, 417, 418, 469, 508, 548], "ζ = 1": [24, 33, 49, 50, 63, 72, 92, 94, 98, 103, 108, 116, 127, 130, 141, 143, 149, 158, 165, 171, 191, 198, 200, 221, 230, 239, 242, 259, 272, 278, 298, 302, 306, 306, 350, 365, 388, 397, 417, 486, 488, 516]}, "(0, ζ, 0)": {"ζ = 0": [0, 0, 0, 37, 48, 57, 72, 87, 89, 107, 118, 123, 124, 129, 143, 160, 164, 165, 169, 190, 192, 194, 204, 221, 228, 237, 244, 247, 252, 273, 291, 299, 307, 336, 349, 357, 388, 417, 427, 486, 492, 495], "ζ = 1/2*": [44, 48, 58, 62, 69, 75, 80, 95, 97, 105, 109, 114, 118, 121, 131, 136, 139, 159, 172, 176, 186, 189, 213, 221, 224, 236, 241, 249, 274, 278, 284, 291, 331, 333, 344, 357, 395, 420, 421, 476, 484, 512], "ζ = 1": [24, 33, 49, 50, 63, 72, 92, 94, 98, 103, 108, 116, 127, 130, 141, 143, 149, 158, 165, 171, 191, 198, 200, 221, 230, 239, 242, 259, 272, 278, 298, 302, 306, 306, 350, 365, 388, 397, 417, 486, 488, 516]}, "(0, 0, ζ)": {"ζ = 0": [0, 0, 0, 37, 48, 57, 79, 84, 94, 100, 107, 118, 129, 130, 143, 160, 163, 165, 172, 190, 192, 194, 204, 221, 237, 244, 246, 252, 259, 272, 278, 291, 307, 336, 349, 351, 362, 397, 486, 486, 488, 492], "ζ = 1/4*": [29, 38, 42, 52, 53, 59, 80, 80, 90, 100, 101, 112, 114, 139, 153, 158, 167, 169, 174, 183, 184, 200, 203, 224, 237, 240, 245, 248, 261, 269, 276, 289, 318, 335, 352, 353, 362, 388, 485, 486, 492, 494], "ζ = 1/2": [49, 49, 58, 58, 64, 64, 72, 72, 94, 94, 99, 99, 131, 131, 161, 161, 166, 166, 176, 176, 187, 187, 222, 222, 236, 236, 239, 239, 264, 264, 282, 282, 330, 330, 356, 356, 369, 369, 485, 485, 495, 495]}}, "density_of_states": {"bin_width_cm-1": 40, "percent_of_modes": [1, 13, 16, 11, 11, 10, 10, 6, 7, 5, 2, 3, 5, 1]}, "mean_frequency_cm-1": 216, "mean_frequency_by_element_cm-1": {"La": 141, "Mn": 209, "F": 233}, "debye_temperature_of_the_mean_frequency_K": 415, "widest_gap_cm-1": 0, "zero_point_energy_meV_per_atom": 40.2, "vibrational_free_energy_meV_per_atom": {"50 K": 40, "100 K": 36, "200 K": 19, "298 K": -8, "600 K": -131, "1000 K": -353}, "vibrational_entropy_J_per_K_mol_atoms": {"50 K": 3.6, "100 K": 10.3, "200 K": 21.9, "298 K": 30.4, "600 K": 46.8, "1000 K": 59.3}, "isochoric_heat_capacity_J_per_K_mol_atoms": {"50 K": 6.5, "100 K": 13.3, "200 K": 19.9, "298 K": 22.3, "600 K": 24.2, "1000 K": 24.7}, "isochoric_specific_heat_at_298_K_J_per_g_K": 0.54, "mean_on_site_force_constant_N_per_m": {"La": 228, "Mn": 169, "F": 82}, "rms_displacement_along_one_axis_at_298_K_Å": {"La": 0.09, "Mn": 0.095, "F": 0.167}, "rms_displacement_along_one_axis_at_0_K_Å": {"La": 0.035, "Mn": 0.044, "F": 0.077}, "rms_displacement_by_axis_at_298_K_Å": {"La": {"a": 0.086, "b": 0.095, "c": 0.09}, "Mn": {"a": 0.091, "b": 0.096, "c": 0.1}, "F": {"a": 0.163, "b": 0.169, "c": 0.172}}}, "ground_state": {"method": "r²SCAN+U", "program": "dft", "energy_above_hull_meV_per_atom": 102, "magnetic_order": "antiferromagnetic"}, "notes_on_the_results": {"notes": ["The zone's boundary is listed only where a wave doubles the cell. The softest mode there has 59% of its kinetic energy on La, 22% on F and 18% on Mn, and moves the atoms mostly along c.", "The spectrum has no gap wider than 6 cm⁻¹.", "The forces are those of its calculated antiferromagnetic order at 0 K."]}, "run_times": {"this_property": ["r²SCAN+U single point, 108 runs (spin-polarised): from 10 s (14 atoms, 4×4×4 k-mesh) to 80 s (28 atoms, 32 k-points) on 16 vCPUs, summing to 69 min.", "PBEsol+U single point (14 atoms, 45 k-points, spin-polarised): 16 s on 4 vCPUs (Intel Xeon).", "PBEsol+U single point (14 atoms, 180 k-points, spin-polarised): 23 s on 16 vCPUs (Intel Xeon).", "PBEsol+U relaxation (14 atoms, 45 k-points, spin-polarised, 5 steps): 8 s on 16 vCPUs (AMD EPYC).", "PBEsol+U single point with band energies, 2 runs (14 atoms, 180 k-points, spin-polarised): 22 s (bands at 81 k-points) and 48 s (bands at 179 k-points) on 16 vCPUs (Intel Xeon).", "PBEsol+U DFPT permittivity and Born charges with their ground state (14 atoms, 45 k-points, further k-points of its own for the field's response, spin-polarised): 50 s on 16 vCPUs (Intel Xeon).", "phonopy, phonon spectrum and thermal properties from given force constants (14 atoms): 4 s on 4 vCPUs (AMD EPYC).", "phonopy, phonon density of states from given force constants (14 atoms): 3 s on 4 vCPUs (AMD EPYC).", "phonopy, phonon dispersion from given force constants (14 atoms): 2 s on 4 vCPUs (AMD EPYC).", "Together these used 19 vCPU-hours."]}}